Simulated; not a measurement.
{"formula": "LaCoGe", "space_group": "P4/nmm", "property": "a calculation that gave no result", "of": {"calculation": "the Boltzmann equation for a magnet"}, "method": {"name": "An attempt at harmonic phonons and their coupling to each spin's electrons by linear response in PBEsol, without spin–orbit coupling, and then at the Boltzmann equation", "program": "dft"}, "notes": ["The remaining notes are on the crystal's structure and ground state.", "r²SCAN puts the magnetic metals Cr, Fe and Co too low in energy beside many of their compounds, so one that has been made can seem unstable, most of all where that element is among its competing phases.", "r²SCAN can give a metal moments that are too large, or that the real one lacks, and can choose the wrong order."], "caution": "The crystal's structure or ground state is in some doubt; see the notes after the results.", "structure": {"origin_choice": 2, "cell": {"a": 4.319, "c": 6.807}, "sites": [["La", "2c", 0.25, 0.25, 0.3036], ["Co", "2a", 0.75, 0.25, 0], ["Ge", "2c", 0.25, 0.25, 0.8192]], "relaxed_in": "r²SCAN", "starting_structure": "a measured one from the Crystallography Open Database"}, "ground_state": {"method": "r²SCAN", "program": "dft", "energy_above_hull_meV_per_atom": 37, "magnetic_order": "antiferromagnetic"}, "notes_on_the_results": {"notes": ["It was stopped before it finished.", "The remaining notes are on the crystal's structure and ground state.", "In its magnetic order, a distortion shifts atoms by up to 0.05 Å, which is averaged out in the structure that is given."]}, "run_times": {"this_calculation": ["PBEsol single point, 2 runs (24 atoms, spin-polarised): 37 s (24 k-points) and 2.1 min (240 k-points) on 4 vCPUs (Intel Xeon).", "PBEsol relaxation (24 atoms, 100 k-points, spin-polarised, 6 steps): 32 s on 16 vCPUs (AMD EPYC).", "PBEsol DFPT electron–phonon coupling with its ground state and Boltzmann resistivity, unfinished (24 atoms, 81 k-points, 3-point q-mesh, spin-polarised): 20 h on 60 vCPUs (Intel Xeon).", "Together these used 1200 vCPU-hours."]}}